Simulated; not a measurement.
{"formula": "BeSiAsP", "space_group": "I2_12_12_1", "property": "refractive index and optical absorption", "method": {"name": "r²SCAN by independent particles, moved to HSE06's gap, without excitons, local fields, phonons or spin–orbit coupling", "program": "dft", "known_error": "In our tests on 54 crystals with direct gaps over 1.2 eV, it missed the refractive index measured below the gap by 3% on average, while Abbe numbers were about a quarter too high, and absorption near the edge was often only half the measured."}, "notes": ["The onsets share the error of HSE06's gap. In our tests on 150 semiconductors to which it gave 1 to 4 eV, HSE06 missed the measured gap by 0.3 eV on average, and was up to about 1 eV too narrow in ionic ones.", "The remaining notes are on the crystal's structure and ground state.", "The gap in r²SCAN is typically 20 to 30% too narrow, by our tests."], "caution": "Some of these results are doubtful; see the notes after them.", "values": {"refractive_index_at_long_wavelengths": 2.98, "electronic_permittivity": 8.91, "refractive_index_at_589_nm": 3.23, "refractive_index_at_589_nm_by_polarisation": {"along a": 3.23, "along b": 3.23, "along c": 3.24}, "birefringence_at_long_wavelengths": 0.01, "birefringence_at_589_nm": 0.013, "abbe_number": null, "onset_of_direct_absorption_at_1_per_μm_eV": 2.9, "onset_above_band_gap_eV": 1.38, "onset_of_direct_absorption_at_10_per_μm_eV": 3.66, "direct_absorption_at_589_nm_per_μm": 0.087, "efficiency_of_an_ideal_solar_cell_0.5_μm_thick_by_direct_absorption_percent": 4.5}, "structure": {"cell": {"a": 5.221, "b": 5.233, "c": 10.415}, "sites": [["Be", "4c", 0, 0.25, 0.119], ["Si", "4c", 0, 0.25, 0.6213], ["As", "4a", 0.7692, 0, 0.25], ["P", "4b", 0.25, 0.0107, 0]], "relaxed_in": "r²SCAN", "starting_structure": "a calculated one from the Open Quantum Materials Database"}, "ground_state": {"method": "r²SCAN", "program": "dft", "energy_above_hull_meV_per_atom": 8, "magnetic_order": "none"}, "notes_on_the_results": {"notes": ["Every transition is moved up by 0.35 eV, which makes the least direct gap 1.72 eV, as in HSE06. The band gap in HSE06 is 1.52 eV, and without phonons nothing is absorbed between the two.", "The transition across r²SCAN's least direct gap, at Γ, is weak: its Kane energy 2|p|²/m is 0.10 eV, as a mean over polarisations (0.11 along a, 0.20 along b and 0.00 along c). That is summed over the 3 transitions within about 0.03 eV of the lowest. The first transition at that point whose mean Kane energy is 1 eV or more lies 2.10 eV higher.", "Direct absorption that is under 1 per μm, but can still matter in a thick piece, begins at the least direct gap of 1.72 eV.", "Some polarisation reaches 1 per μm at 2.87 eV, and at 3.01 eV all of them do, a spread of 0.14 eV. By axis, it is first reached at 3.01 eV along a, 2.92 eV along b and 2.87 eV along c.", "Up to 9 eV, the mean ε₂, smoothed, has a peak of 24 at 5.0 eV.", "Light of 589 nm lies above the direct gap, so the index there is the real part of a complex one, which we haven't tested and which can change fast with the wavelength. The mean index rises by 0.2132 from 656 to 486 nm, for an Abbe number of 10.5, which doesn't count, since the crystal absorbs at or near those wavelengths.", "Sunlight (AM1.5G) offers 28.2 mA/cm² above the band gap of 1.52 eV, of which a film 500 nm thick on a mirror, with no reflection at its front, absorbs 4.2 by direct transitions. With only the radiative loss of a perfect absorber with that gap, a film's efficiency would be 4.5%.", "Spin–orbit coupling, which is left out, narrows the band gap by 0.06 eV, and may move the onsets by as much."]}, "run_times": {"this_property": ["HSE06 single point with band energies, 2 runs (8 atoms, 5×5×5 k-mesh): 40 s (bands at 1 k-point) and 64 s (bands at 2 k-points) on 16 vCPUs (AMD EPYC).", "r²SCAN single point with independent-particle optics, 2 runs (8 atoms, 128 k-points): 9 s (1 k-point for the optics, 12 empty bands) and 66 s (29 empty bands) on 4 vCPUs (AMD EPYC).", "Together these used 33 vCPU-minutes."]}}